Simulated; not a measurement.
{"formula": "Rb2Ca2(SO4)3", "space_group": "P2_13", "property": "band gap under pressure", "method": {"name": "r²SCAN, from cells of slightly less and more volume with the shape and atoms relaxed, at 0 K", "program": "dft", "known_error": "In our tests of r²SCAN on nine mostly stiff crystals without moments, the gap's dE/d ln V was on average 1.0 eV from the measured one and its dE/dP 7 meV per GPa, though a soft crystal's error per GPa can be many times that."}, "notes": ["The remaining notes are on the crystal's structure and ground state.", "The gap in r²SCAN is typically 20 to 30% too narrow, by our tests."], "caution": "Some of these results are doubtful; see the notes after them.", "values": {"gap_slope_with_pressure_meV_per_GPa": 136, "gap_slope_with_log_volume_eV": -4.64, "least_direct_gap_slope_with_log_volume_eV": -4.61, "hydrostatic_bulk_modulus_GPa": 34.2}, "structure": {"cell": {"a": 10.609}, "sites": [["Rb", "4a", 0.0499, 0.0499, 0.0499], ["Rb", "4a", 0.8153, 0.8153, 0.8153], ["Ca", "4a", 0.3309, 0.3309, 0.3309], ["Ca", "4a", 0.5915, 0.5915, 0.5915], ["S", "12b", 0.0105, 0.2237, 0.3754], ["O", "12b", -0.0001, 0.0927, 0.3285], ["O", "12b", 0.0102, 0.0675, 0.7401], ["O", "12b", 0.0371, 0.8113, 0.2219], ["O", "12b", 0.0935, 0.8573, 0.7533]], "relaxed_in": "r²SCAN", "starting_structure": "a measured one from the Crystallography Open Database"}, "ground_state": {"method": "r²SCAN", "program": "dft", "energy_above_hull_meV_per_atom": 2, "band_gap_eV": 6.22, "magnetic_order": "none"}, "notes_on_the_results": {"notes": ["With 2% less and more volume (steps of 0.02 in ln V), and the shape and atoms relaxed, the pressure changes by +0.68 and −0.69 GPa, which is a bulk modulus of 34.2 GPa.", "The r²SCAN gap changes by +95 meV when squeezed and by −90 meV when stretched, so dE/d ln V is −4.64 eV and dE/dP is 135.5 meV per GPa.", "The least direct gap changes by +95 meV when squeezed and by −90 meV when stretched, so its dE/d ln V is −4.61 eV and its dE/dP is 134.7 meV per GPa.", "Its elastic constants didn't settle whether the structure is mechanically stable, and these results are for it with its symmetry kept."]}, "run_times": {"this_property": ["r²SCAN relaxation in a fixed cell, 3 runs (76 atoms, 32 k-points): from 44 s (3 steps) to 74 s (6 steps) on 16 vCPUs (AMD EPYC), summing to 3.0 min.", "r²SCAN single point with band energies, 3 runs (76 atoms, 3×3×3 k-mesh, bands at 25 k-points): 60 to 63 s each on 16 vCPUs (AMD EPYC), summing to 3.1 min.", "Together these used 98 vCPU-minutes."]}}